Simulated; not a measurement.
{"formula": "Ir2Pt", "space_group": "P-3m1", "property": "optical response and colour of a metal", "method": {"name": "r²SCAN", "program": "dft", "known_error": "In our tests on 21 metals, its reflectance near 633 nm missed the measured one by 4 percentage points in the median, but by 19 to 28 in copper, TiN and AuAl₂, and in an earlier test by 38 in VN."}, "notes": ["The spectrum is that of independent particles, without local fields or spin–orbit coupling. The free electrons' damping isn't calculated, but taken as 0.1 eV. The transitions between bands are smeared by 0.1 eV, and their lifetimes, which would smooth peaks and dips, are left out.", "A reflectance is a flat surface's at normal incidence, and the colour is that of its mirror reflection in daylight. They and ε are means over polarisations. The film is free-standing and has that mean ε, and the sunlight is AM1.5G. The sphere is far smaller than the wavelength, and a value for a range is a mean over photon energy.", "The lowest plasmon is taken as the first energy at which ε₁ rises through zero with an ε₂ under 2, or under 5 if that zero is sharp."], "values": {"unscreened_plasma_energy_of_free_electrons_eV": 8.42, "least_unscreened_plasma_energy_over_polarisations_eV": 7.78, "polarisation_of_plasmon_and_onset": "across c", "lowest_plasmon_eV": null, "interband_onset_eV": null, "reflectance_percent": {"450 nm": 73, "550 nm": 74, "633 nm": 78, "650 nm": 79}, "permittivity_at_633_nm": {"ε1": -27, "ε2": 28}, "interband_ε2": {"0.5 eV": 180, "0.75 eV": 125, "1 eV": 75, "1.25 eV": 47, "1.5 eV": 39, "2 eV": 26, "3 eV": 16, "5 eV": 5.5}, "plasmonic_quality_−ε1/ε2_at_633_nm": 0.96, "colour_CIELAB": {"L*": 89, "a*": 1, "b*": 2, "C*": 2}, "sunlight_absorbed_by_an_opaque_piece_percent": 19, "daylight_through_a_10_nm_film_percent": 12, "width_of_hyperbolic_range_eV": 0.0, "absorption_of_a_small_sphere_in_water_um2_per_um3": {"400 to 700 nm": 8.0, "700 to 1350 nm": 1.5}, "mean_interband_ε2_from_800_to_2500_nm": 87}, "structure": {"cell": {"a": 2.743, "c": 6.708}, "sites": [["Ir", "2d", "1/3", "2/3", 0.3403], ["Pt", "1a", 0, 0, 0]], "relaxed_in": "r²SCAN", "starting_structure": "a calculated one from the Alexandria database"}, "ground_state": {"method": "r²SCAN", "program": "dft", "energy_above_hull_meV_per_atom": 47, "magnetic_order": "none"}, "notes_on_the_results": {"notes": ["The free electrons' plasma energy is 8.42 eV (8.7 across c and 7.8 along c). The plasmon is given for light polarised across c, where the crystal conducts best. That polarisation's ε₁ first rises through zero at 7.48 eV, but with an ε₂ of 3.0 that is too damped to count as a plasmon. With such a loss a zero counts only if its width is under a fifth of its energy, and this one's width is 2.35 eV. That polarisation has no plasmon up to 24 eV.", "For light polarised across c, the ε₂ of the transitions between bands is already over 1 at 0.3 eV, the lowest energy that is looked at, so no onset is given.", "The absorption of a small sphere of it in water has no strong, clear peak between 0.5 and 5 eV, but rises to 60 μm² per μm³ by 5 eV. The sphere's plasmon needs ε₁ near −3.5 and a small ε₂."]}, "run_times": {"this_property": ["r²SCAN single point with independent-particle optics (3 atoms, 1,701 k-points, 60 bands, k·p interpolation between the k-points): 68 s on 4 vCPUs (AMD EPYC)."]}}